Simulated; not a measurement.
{"formula": "KFeMo2O8", "space_group": "C2/c", "property": "band gap and magnetic moments under pressure", "method": {"name": "r²SCAN+U (U = 2.5 eV on Fe and 2.7 eV on Mo), from cells of slightly less and more volume with the shape and atoms relaxed, at 0 K", "program": "dft", "known_error": "In our tests of r²SCAN on nine mostly stiff crystals without moments, the gap's dE/d ln V was on average 1.0 eV from the measured one and its dE/dP 7 meV per GPa, though a soft crystal's error per GPa can be many times that, and those tests say nothing of a magnet's slopes."}, "notes": ["The remaining notes are on the crystal's structure and ground state.", "In our tests on oxides, the gap in r²SCAN with a U missed measured ones by 0.5 eV on average, and was about as often too wide as too narrow.", "r²SCAN+U can choose the wrong magnetic order, or give one to a crystal that really has none."], "caution": "Some of these results are doubtful; see the notes after them.", "structure": {"cell": {"a": 9.866, "b": 5.606, "c": 14.361, "beta": 90.8}, "sites": [["K", "4e", 0, 0.0542, 0.25], ["Fe", "4a", 0, 0, 0], ["Mo", "8f", 0.1711, 0.4779, 0.6186], ["O", "8f", 0.0766, 0.2097, 0.5998], ["O", "8f", 0.0924, 0.2795, 0.0601], ["O", "8f", 0.1584, 0.0596, 0.4185], ["O", "8f", 0.1729, 0.4592, 0.2359]], "relaxed_in": "r²SCAN+U (U = 2.5 eV on Fe and 2.7 eV on Mo)", "starting_structure": "a calculated one from the Materials Project"}, "values": {"gap_slope_with_pressure_meV_per_GPa": null, "gap_slope_with_log_volume_eV": null, "least_direct_gap_slope_with_log_volume_eV": null, "log_moment_slope_with_log_volume": null, "hydrostatic_bulk_modulus_GPa": null}, "ground_state": {"method": "r²SCAN+U", "program": "dft", "energy_above_hull_meV_per_atom": 0, "band_gap_eV": 2.92, "magnetic_order": "antiferromagnetic"}, "notes_on_the_results": {"notes": ["Under pressure the cell's shape doesn't follow smoothly, so the numbers that follow may be far off, and don't count as results. With 2% less and more volume (steps of 0.02 in ln V), and the shape and atoms relaxed, in the same magnetic order, the pressure changes by +0.53 and −0.39 GPa, which is a bulk modulus of 23.0 GPa. Each 1% of volume changes a by 0.12%, b by −0.07% and c by 0.95%, and the angles too. The r²SCAN+U gap changes by +2 meV when squeezed and by −5 meV when stretched, so dE/d ln V is −0.17 eV and dE/dP is 7.5 meV per GPa. The least direct gap changes by −4 meV when squeezed and by +5 meV when stretched, so its dE/d ln V is 0.22 eV and its dE/dP is −9.5 meV per GPa. The integral of the spin density's size, which is 0.41 μB per atom, changes by −0.07% when squeezed and by +0.07% when stretched, so d ln m/d ln V is 0.03.", "The remaining notes are on the crystal's structure and ground state.", "The crystal's relaxation began in space group P-3c1 with 24 atoms in the primitive cell, and didn't keep that symmetry."]}, "run_times": {"this_property": ["r²SCAN+U relaxation in a fixed cell, 9 runs (48 atoms, 48 k-points, spin-polarised): from 37 s (1 step) to 98 s (6 steps) on 16 vCPUs (AMD EPYC), summing to 12 min.", "r²SCAN+U single point with band energies, 3 runs (48 atoms, 48 k-points, bands at 39 k-points, spin-polarised): 48 to 77 s each on 16 vCPUs (AMD EPYC), summing to 3.2 min.", "Together these used 3.9 vCPU-hours."]}}